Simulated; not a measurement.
{"formula": "Pb", "space_group": "Fm-3m", "property": "the elastic constants, and the bulk, shear and Young's moduli", "method": {"name": "small strains, starting from the crystal as relaxed in LAK", "program": "VASP 6.6.1", "run_in": "LAK", "as_run": ["VASP strained the relaxed crystal, in LAK."], "in_general": "The cell is strained slightly along each independent direction, its atoms are relaxed, and the elastic constants are read from the stresses, in the ground state's own method and magnetic order. The moduli are Hill's means for a dense polycrystal at 0 K. They say how a perfect crystal gives at first, and nothing of when it yields or breaks. Our DFT code, VASP or ABINIT gives the forces and stresses, and our own scripts fit the constants to them. Outside our DFT code they also relax the atoms, and they correct VASP's stress for its cutoff."}, "notes": ["VASP strained the relaxed crystal, in LAK."], "values": {"bulk_modulus_in_GPa": 32, "shear_modulus_in_GPa": 9, "Young's_modulus_in_GPa": 25}, "structure": {"cell": {"a": 5.204}, "sites": [["Pb", "4a", 0, 0, 0]], "relaxed_in": "LAK", "starting_structure": "a measured one from the Crystallography Open Database"}, "notes_on_the_results": {"notes": ["Elastic constants in GPa (atoms relaxed under strains of about 2%): C₁₁ = 39.0, C₁₂ = 28.4, C₄₄ = 13.4.", "A polycrystal, by Hill's mean: bulk modulus 31.9 GPa, shear modulus 9.2 GPa, Young's modulus 25.2 GPa, Poisson's ratio 0.37."]}, "run_times": {"this_calculation": ["The learned potential PET-OMat, finite-difference Hessian to precondition DFT's relaxation, 2 runs (1 atom): 1 s each on 4 vCPUs (AMD EPYC).", "VASP, LAK relaxation in a fixed cell for the elastic constants, 2 runs (1 atom, 22×22×22 k-mesh, 1 step): 1.8 to 2.3 min each on 16 vCPUs.", "Together these used 65 vCPU-minutes."]}}